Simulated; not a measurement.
{"formula": "Sc4HfZr3N8", "space_group": "R-3m", "property": "orbital make-up of the electronic states", "method": {"name": "r²SCAN, with Löwdin's projections of the states", "program": "our DFT code", "known_error": "In our tests on 61 crystals, our DFT code and VASP agreed within 0.05 eV on a centre and 1 point on a share nine times in ten, but another choice of orbitals often changes a share by 10 to 60% of itself, and typically moves a centre by 0.1 eV, or by 0.3 for an early metal's d and 0.7 for a metal's p."}, "notes": ["Our DFT code projects the states on free atoms' orbitals, made orthogonal by Löwdin's method, and our own script averages over energy, so counts and shares are approximate.", "A shell's centre is the mean energy of the middle 80% of its filled states, over all its element's atoms, and its marks are the means around their 10% and 90% points. Its count includes its share of the bonds, so a formally empty shell has one too.", "What a shell has below the lowest energy that is counted, as in the 2s bands of N, O and F, is left out, so its count can be short.", "Energies are from the Fermi level, and states are counted down to −12 eV. A shell may have gaps between its marks, so its centre is a mean and needn't be a level. Weight in a distant band can pull a mark far out, and the centre too.", "Densities of states are of both spins, and are converged to about 5%, except beside narrow peaks and in dips. Those at the Fermi level are averaged over about 0.1 eV, so beside a steep edge they take in its tail.", "The rest of the states lies in shells that aren't named, such as most elements' outer s, or in no orbital, as between the atoms. Most metals' empty p shells aren't projected on, so their neighbours' counts and shares take in part of that weight.", "The d shell of Sc is wide enough to take in part of the neighbours' states, so its weight in the filled states and at the Fermi level can be too high.", "These states are calculated without spin–orbit coupling, which would split Hf 5d."], "values": {"filled_shells": {"Sc 3d": {"electrons_per_atom": 1.5, "centre_eV": -4.03, "lower_mark_eV": -6.1, "upper_mark_eV": -0.6}, "Hf 5d": {"electrons_per_atom": 2.2, "centre_eV": -4.72, "lower_mark_eV": -6.5, "upper_mark_eV": -1.0}, "Zr 4d": {"electrons_per_atom": 2.3, "centre_eV": -4.44, "lower_mark_eV": -6.5, "upper_mark_eV": -0.6}, "N 2p": {"electrons_per_atom": 4.2, "centre_eV": -4.78, "lower_mark_eV": -6.3, "upper_mark_eV": -3.4}}, "states_at_the_fermi_level_per_eV_per_atom": 0.24, "mean_states_per_eV_per_atom_in_ranges_from_the_fermi_level": {"−1.5 to 0 eV": 0.15, "−0.3 to 0 eV": 0.22, "0 to 0.3 eV": 0.25, "0 to 1.5 eV": 0.32}, "shares_at_the_fermi_level_percent": {"Zr 4d": 39, "Sc 3d": 30, "N 2p": 19, "Hf 5d": 10, "the rest": 3}, "states_at_the_fermi_level_per_eV_per_atom_of_its_element": {"Sc 3d": 0.29, "Hf 5d": 0.37, "Zr 4d": 0.5, "N 2p": 0.09}}, "structure": {"cell": {"a": 6.41, "c": 15.71}, "sites": [["Sc", "3a", 0, 0, 0], ["Sc", "9e", 0.5, 0, 0], ["Hf", "3b", 0, 0, 0.5], ["Zr", "9d", 0.5, 0, 0.5], ["N", "6c", 0, 0, 0.2502], ["N", "18h", 0.1651, 0.8349, 0.5828]], "relaxed_in": "r²SCAN", "starting_structure": "a calculated one from the Alexandria database"}, "ground_state": {"method": "r²SCAN", "program": "our DFT code", "energy_above_hull_meV_per_atom": 10, "magnetic_order": "none"}, "notes_on_the_results": {"notes": ["Within 1.5 eV of the Fermi level the density of states, per eV and atom and averaged over about 0.1 eV, is highest (0.42) at +1.40 eV. Within 1.5 eV of the Fermi level it is lowest (0.070) at the lower end of that range."]}, "run_times": {"this_property": ["Our DFT code, r²SCAN single point with density of states (16 atoms, 7×7×7 k-mesh, 13×13×13 k-mesh for the density of states): 28 s on 16 vCPUs (AMD EPYC)."]}}